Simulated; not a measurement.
{"formula": "K3NaOsO6", "space_group": "R-3c", "property": "relaxed structure and formation energy", "method": {"name": "r²SCAN", "program": "dft", "known_error": "On oxides and halides in our tests, it missed measured formation enthalpies by 0.07 eV per atom and volumes by 1% on average. Its competing phases and elements may have used any of our builds. Put on one zero, their energies agreed within 0.13 meV per atom in nine of ten, but about one magnetic run in fifty ended in another state."}, "notes": ["A learned potential took the relaxation's first steps, and DFT finished it. No distortion of lower symmetry was looked for, except any that an order of spins or orbitals brings, so the crystal may be unstable against one.", "The values with spin–orbit coupling rest on a further run, with no atom moved. All the others leave it out.", "The hull is built from a list of measured and predicted phases of these elements, in the same method. Most of those were relaxed by a learned potential and then loosely by DFT, which in a few left the potential's cell as it was.", "In our tests the cohesive energies of 22 transition metals missed by 0.4 eV per atom on average, and a compound carries its elements' errors in proportion.", "The formation energy is relative to bcc K, bcc Na, hcp Os and O₂ molecules.", "Our list of phases has no other structure of this formula, so none was compared.", "The gap in r²SCAN is typically 20 to 30% too narrow, by our tests."], "values": {"formation_energy_eV_per_atom": -1.583, "energy_above_hull_meV_per_atom": 0, "cohesive_energy_eV_per_atom": 4.2, "band_gap_eV": 1.72, "gap_is_direct": false, "least_direct_gap_eV": 1.74, "density_g_per_cm3": 4.07, "volume_Å3_per_atom": 15.83, "magnetic_order": "none", "formation_energy_with_spin_orbit_eV_per_atom": -1.582, "band_gap_with_spin_orbit_eV": 1.63, "least_direct_gap_with_spin_orbit_eV": 1.65, "dimensions_of_bonding": 3, "is_polar": false, "nearest_neighbours_Å": {"Os–O": 1.86, "Na–O": 2.37, "K–O": 2.73}, "neighbours": {"K": "8 O at 2.73 to 2.92 Å", "Na": "6 O at 2.37 Å", "Os": "6 O at 1.86 Å [OsO₆ octahedron]", "O": "1 Os at 1.86 Å, 1 Na at 2.37 Å and 4 K at 2.73 to 2.92 Å"}, "shortest_distances_of_other_pairs_Å": {"Na–Os": 2.92, "K–Os": 3.43, "K–Na": 3.59, "K–K": 3.83}, "lowest_mixture_of_other_formulas": [{"formula": "K4OsO6", "space_group": "R-3c", "share_of_atoms": 0.632, "formation_energy_eV_per_atom": -1.566, "structure_is_from": "Alexandria"}, {"formula": "K4Na2Os2O11", "space_group": "P4mm", "share_of_atoms": 0.182, "formation_energy_eV_per_atom": -1.542, "structure_is_from": "our own calculations"}, {"formula": "Na5OsO6", "space_group": "C2/m", "share_of_atoms": 0.172, "formation_energy_eV_per_atom": -1.619, "structure_is_from": "the Materials Project"}, {"formula": "KO2", "space_group": "P2_1/c", "share_of_atoms": 0.014, "formation_energy_eV_per_atom": -0.941, "structure_is_from": "the Materials Project"}], "energy_above_that_mixture_meV_per_atom": -21}, "structure": {"cell": {"a": 10.171, "c": 11.664}, "sites": [["K", "18e", 0.353, 0, 0.25], ["Na", "6a", 0, 0, 0.25], ["Os", "6b", 0, 0, 0], ["O", "36f", 0.016, 0.1554, 0.407]], "relaxed_in": "r²SCAN", "before_relaxation": {"source": "a guess, made by putting other elements into another crystal's structure, and relaxing or resizing it with learned potentials", "space_group": "R-3c", "cell": {"a": 10.178, "c": 11.646}, "sites": [["K", "18e", 0.3516, 0, 0.25], ["Na", "6a", 0, 0, 0.25], ["Os", "6b", 0, 0, 0], ["O", "36f", 0.015, 0.1549, 0.4067]]}}, "notes_on_the_results": {"notes": ["Through its 6 O, Na shares faces with 2 Os. Through its 6 O, Os shares faces with 2 Na. That count leaves out K.", "The relaxed crystal is itself among the listed phases, one built by analogy with a form of K₃NaIrO₆.", "No moments survive from a start with parallel spins.", "The band gap is indirect, from a point near k = (0, 0, 1.29) to the zone-boundary point k = (0.5, 0.5, 0). The least direct gap lies at the zone-boundary point k = (0.5, 0.5, 0). Here k is in the reciprocal axes of the conventional cell."]}, "run_times": {"relaxation_and_ground_state": ["The learned potential PET-MAD, first guess at the structure, which DFT may not use (22 atoms): 16 s on 4 vCPUs (AMD EPYC).", "r²SCAN single point, 3 runs (22 atoms): from 11 s (3×3×3 k-mesh) to 26 s (32 k-points, spin-polarised) on 4 vCPUs (Intel Xeon), summing to 60 s.", "r²SCAN relaxation (22 atoms, 32 k-points, 6 steps): 23 s on 4 vCPUs (Intel Xeon).", "r²SCAN single point with band energies, 2 runs (22 atoms, 32 k-points): 15 s (bands at 43 k-points) and 22 s (bands at 50 k-points) on 16 vCPUs (Intel Xeon).", "r²SCAN+SOC single point with band energies (22 atoms, 3×3×3 k-mesh, bands at 9 k-points): 9 s on 16 vCPUs (AMD EPYC).", "Together these used 19 vCPU-minutes."]}}